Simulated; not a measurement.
{"formula": "La3BiNTe", "space_group": "P2_1/m", "property": "orbital make-up of the electronic states", "method": {"name": "r²SCAN+rVV10, with Löwdin's projections of the states", "program": "our DFT code", "known_error": "In our tests on 61 crystals, our DFT code and VASP agreed within 0.05 eV on a centre and 1 point on a share nine times in ten, but another choice of orbitals often changes a share by 10 to 60% of itself, and typically moves a centre by 0.1 eV, or by 0.3 for an early metal's d and 0.7 for a metal's p."}, "notes": ["Our DFT code projects the states on free atoms' orbitals, made orthogonal by Löwdin's method, and our own script averages over energy, so counts and shares are approximate.", "A shell's centre is the mean energy of the middle 80% of its filled states, over all its element's atoms, and its marks are the means around their 10% and 90% points. Its count includes its share of the bonds, so a formally empty shell has one too.", "What a shell has below the lowest energy that is counted, as in the 2s bands of N, O and F, is left out, so its count can be short.", "Energies are from the Fermi level, and states are counted down to −12 eV, or −17 for Bi 6s and Te 5s. A shell may have gaps between its marks, so its centre is a mean and needn't be a level. Weight in a distant band can pull a mark far out, and the centre too.", "Densities of states are of both spins, and are converged to about 5%, except beside narrow peaks and in dips. Those at the Fermi level are averaged over about 0.1 eV, so beside a steep edge they take in its tail.", "The rest of the states lies in shells that aren't named, such as most elements' outer s, or in no orbital, as between the atoms. Most metals' empty p shells aren't projected on, so their neighbours' counts and shares take in part of that weight.", "The d shell of La is wide enough to take in part of the neighbours' states, so its weight in the filled states and at the Fermi level can be too high.", "The f shell of La is empty in the free atom, so its count is mixed in from other states, and its weight in the filled states and at the Fermi level depends much on the projection.", "These states are calculated without spin–orbit coupling, which would split Bi 6p and Te 5p."], "values": {"filled_shells": {"La 5d": {"electrons_per_atom": 1.8, "centre_eV": -2.73, "lower_mark_eV": -5.6, "upper_mark_eV": -0.6}, "La 4f": {"electrons_per_atom": 0.2, "centre_eV": -2.31, "lower_mark_eV": -3.8, "upper_mark_eV": -0.7}, "Bi 6s": {"electrons_per_atom": 1.6, "centre_eV": -10.71, "lower_mark_eV": -10.8, "upper_mark_eV": -10.6}, "Bi 6p": {"electrons_per_atom": 3.7, "centre_eV": -2.15, "lower_mark_eV": -3.2, "upper_mark_eV": -1.5}, "N 2p": {"electrons_per_atom": 3.8, "centre_eV": -2.82, "lower_mark_eV": -3.5, "upper_mark_eV": -1.9}, "Te 5s": {"electrons_per_atom": 1.6, "centre_eV": -12.04, "lower_mark_eV": -12.2, "upper_mark_eV": -11.8}, "Te 5p": {"electrons_per_atom": 4.4, "centre_eV": -3.83, "lower_mark_eV": -4.5, "upper_mark_eV": -2.8}}, "states_at_the_fermi_level_per_eV_per_atom": 0.48, "mean_states_per_eV_per_atom_in_ranges_from_the_fermi_level": {"−1.5 to 0 eV": 0.2, "−0.3 to 0 eV": 0.44, "0 to 0.3 eV": 0.43, "0 to 1.5 eV": 1.74}, "shares_at_the_fermi_level_percent": {"La 5d": 73, "La 4f": 8, "Bi 6p": 3, "N 2p": 3, "Te 5p": 2, "the rest": 11}, "states_at_the_fermi_level_per_eV_per_atom_of_its_element": {"La 5d": 0.7, "La 4f": 0.076, "Bi 6s": 0.004, "Bi 6p": 0.087, "N 2p": 0.072, "Te 5s": 0.006, "Te 5p": 0.059}}, "structure": {"cell": {"a": 9.615, "b": 4.395, "c": 9.646, "beta": 99.22}, "sites": [["La", "2e", 0.0984, 0.25, 0.3342], ["La", "2e", 0.5994, 0.25, 0.3296], ["La", "2e", 0.8489, 0.25, 0.9892], ["Bi", "2e", 0.1673, 0.25, 0.7117], ["N", "2e", 0.0819, 0.25, 0.0997], ["Te", "2e", 0.6467, 0.25, 0.6644]], "relaxed_in": "r²SCAN+rVV10", "starting_structure": "a calculated one from the Alexandria database"}, "ground_state": {"method": "r²SCAN+rVV10", "program": "our DFT code", "energy_above_hull_meV_per_atom": 111, "magnetic_order": "none"}, "notes_on_the_results": {"notes": ["Within 1.5 eV of the Fermi level the density of states, per eV and atom and averaged over about 0.1 eV, is highest (6.09) at +1.40 eV. Within 1.5 eV of the Fermi level it is lowest (0.007) at −0.85 eV."]}, "run_times": {"this_property": ["Our DFT code, r²SCAN+rVV10 single point with density of states (12 atoms, 128 k-points, 735-point k-mesh for the density of states): 68 s on 16 vCPUs (AMD EPYC)."]}}